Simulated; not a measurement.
{"formula": "Nb3Mo2Ir", "space_group": "Cmmm", "property": "electric field gradients and quadrupole couplings", "method": {"name": "r²SCAN", "program": "dft", "known_error": "These runs use's own PAW data, which differ from the ground state's."}, "notes": ["The gradients are for atoms at rest. Vzz is the tensor's principal value of largest size. A coupling is the size of eQVzz/h, for the isotope's tabulated quadrupole moment Q (Stone, IAEA, INDC(NDS)-0833, 2021). A site's number counts its element's sites in the structure's order.", "Spin–orbit coupling is left out, which can move the gradients at and beside Ir. In our tests it moved some heavy elements' by next to nothing, and Bi's in Bi₂Se₃ by over half."], "caution": "Some of these results are doubtful; see the notes after them.", "structure": {"cell": {"a": 4.522, "b": 13.5, "c": 3.238}, "sites": [["Nb", "2a", 0, 0, 0], ["Nb", "4i", 0, 0.331, 0], ["Mo", "4j", 0, 0.164, 0.5], ["Ir", "2c", 0.5, 0, 0.5]], "relaxed_in": "r²SCAN", "starting_structure": "a calculated one from the Alexandria database"}, "values": {"sites": {"Nb1": {"Vzz_1e21_V_per_m2": 1.6, "asymmetry": 0.82, "isotope": "93Nb", "quadrupole_coupling_size_MHz": 12.4, "highest_NQR_line_MHz": 1.94}, "Nb2": {"Vzz_1e21_V_per_m2": -0.59, "asymmetry": 0.02, "isotope": "93Nb", "quadrupole_coupling_size_MHz": 4.56, "highest_NQR_line_MHz": 0.76}, "Mo": {"Vzz_1e21_V_per_m2": -3.88, "asymmetry": 0.03, "isotope": "95Mo", "quadrupole_coupling_size_MHz": 2.06, "highest_NQR_line_MHz": 0.619}, "Ir": {"Vzz_1e21_V_per_m2": 24.0, "asymmetry": 0.13, "Vzz_axis": "along c", "isotope": "191Ir", "quadrupole_coupling_size_MHz": 473, "highest_NQR_line_MHz": 237}}}, "ground_state": {"method": "r²SCAN", "program": "dft", "energy_above_hull_meV_per_atom": 11, "magnetic_order": "none"}, "notes_on_the_results": {"notes": ["By Löwdin's projections in the DFT code, Ir's d orbitals hold 7.86 electrons, and dxy + dx²−y² − (dxz + dyz)/2 − dz² is −0.03, with z along the axis of Vzz. These counts move charge from anions to cations, so they compare only between sites with like neighbours, and to about 0.03 electron. A positive imbalance makes Vzz more positive, but uneven p orbitals, which aren't counted, often outweigh it.", "The gradient at Ir is less sure than the known error says.", "At Nb1, Nb2 and Mo, a coarser mesh of k-points may change the gradient by up to a quarter, or by 0.04 × 10²¹ V/m² where it is small.", "Where the asymmetry is near 1, Vzz's sign and axis say little."]}, "run_times": {"this_property": ["r²SCAN single point with electric field gradients (6 atoms, 3,888 k-points): 65 s on 4 vCPUs (Intel Xeon).", "r²SCAN single point with electric field gradients on a coarser k-mesh as a check (6 atoms, 1,920 k-points): 28 s on 4 vCPUs (Intel Xeon).", "r²SCAN single point (6 atoms, 864 k-points): 23 s on 4 vCPUs (AMD EPYC).", "Together these used 7.7 vCPU-minutes."]}}